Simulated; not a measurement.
{"formula": "Nb2VIn", "space_group": "P4/mmm", "property": "Bader charges", "method": {"name": "r²SCAN, with Bader's analysis of the density", "program": "our DFT code", "known_error": "In our tests on over 100 crystals, our DFT code's and VASP's mean charges of an element differed by 0.01 e in the median, and by about 0.3 e at most, in perchlorates, where our DFT code's match a calculation with all the electrons."}, "notes": ["A Bader charge is not an oxidation state: in a salt it's usually smaller, and in an alloy it also counts how the atoms share the space.", "Our own script averages the atoms' charges, and gives any maximum of the density on a bond between two like atoms of a non-metal or metalloid to those atoms.", "Electrons between the atoms, as in an electride, count as an atom's unless the density has a maximum there."], "structure": {"cell": {"a": 3.286, "c": 6.565}, "sites": [["Nb", "2g", 0, 0, 0.215], ["V", "1c", 0.5, 0.5, 0], ["In", "1d", 0.5, 0.5, 0.5]], "relaxed_in": "r²SCAN", "starting_structure": "a calculated one from the Alexandria database"}, "values": {"mean_charges_e": {"Nb": 0.16, "V": 0.29, "In": -0.61}, "mean_basin_volumes_Å3": {"Nb": 18.1, "V": 12.8, "In": 21.8}}, "ground_state": {"method": "r²SCAN", "program": "our DFT code", "energy_above_hull_meV_per_atom": 88, "magnetic_order": "none"}, "run_times": {"this_property": ["Our DFT code, r²SCAN single point with Bader charges (4 atoms, 2,744 k-points): 16 s on 4 vCPUs (AMD EPYC)."]}}